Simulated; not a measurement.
{"formula": "MgCrSi2O6", "space_group": "C2/c", "property": "altermagnetism and spin splitting", "method": {"name": "r²SCAN+U (U = 1 eV on Cr)", "program": "dft", "known_error": "Its classing of a given order agreed with a second analysis for all 137 antiferromagnets in our tests, so it is as sure as the calculated order and structure."}, "notes": ["The remaining notes are on the crystal's structure and ground state.", "In our tests on oxides, the gap in r²SCAN with a U missed measured ones by 0.5 eV on average, and was about as often too wide as too narrow.", "r²SCAN+U can choose the wrong magnetic order, or give one to a crystal that really has none."], "caution": "The crystal's structure or ground state is in some doubt; see the notes after the results.", "structure": {"cell": {"a": 9.527, "b": 9.254, "c": 4.958, "beta": 103.1}, "sites": [["Mg", "4e", 0, 0.2727, 0.25], ["Cr", "4e", 0, 0.9035, 0.25], ["Si", "8f", 0.202, 0.4108, 0.7881], ["O", "8f", 0.1189, 0.2767, 0.6289], ["O", "8f", 0.123, 0.1023, 0.1402], ["O", "8f", 0.1536, 0.4441, 1.0856]], "relaxed_in": "r²SCAN+U (U = 1 eV on Cr)", "starting_structure": "a calculated one from the Materials Project"}, "values": {"is_altermagnet": false, "largest_spin_moment_within_a_sphere_μB": 3.13}, "ground_state": {"method": "r²SCAN+U", "program": "dft", "energy_above_hull_meV_per_atom": 80, "magnetic_order": "antiferromagnetic"}, "notes_on_the_results": {"notes": ["In the calculated order, spins are opposed in all of the Cr–Cr pairs at 3.06 Å. The real crystal's pattern can be another.", "It isn't an altermagnet, since a translation takes one spin's atoms to the other's, which makes the two spins' bands the same at every k-point. None of the orders that were searched is one.", "The remaining notes are on the crystal's structure and ground state.", "The crystal's relaxation moved far from the starting structure.", "Another structure of this formula, one from the Materials Project in space group Pbca, lies 42 meV per atom below the crystal.", "The lowest calculated mixture of competing phases rests on the fitted energy of Cr, with which that metal's compounds are usually off by 0.1 eV for each of its atoms, and seldom by over 0.3. Alloys and other metal-rich compounds of Cr are left out in r²SCAN+U, and one of them might lower the mixture."]}}